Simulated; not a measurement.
{"what": "The passage of one Na atom through monolayer 1H-TaS₂ with one Ta vacancy.", "series": ["Metals through monolayer 1H-TaS₂ with one Ta vacancy (the metal changes)", "Na through openings in monolayer 1H-TaS₂ (the opening changes)", "Na through sheets with one metal vacancy (the sheet changes)"], "method": "Plane-wave PAW DFT in our DFT code, with a smooth cutoff about 330 eV, Gaussian smearing of 0.1 eV, a dipole correction and a search for lower electronic states at each minimum and top. Structures, and every value that names no other method, are from rev-vdW-DF2 on a shifted 2×2 k-mesh, at its own lattice constant. The values of r²SCAN+rVV10, RPBE are single points at those structures, and not their own minima or saddles. RPBE has no dispersion. In our tests r²SCAN+rVV10 made cells of this sheet magnetic with no guest, which is probably false and makes that method's values noisy. Each value under energies includes the change that rev-vdW-DF2 gave on a shifted 4×4 k-mesh. The periodic cell is neutral, with one guest, and the sheet free-standing, with no substrate, metal film or field. Energies are static, with no zero-point or thermal terms, and with collinear spin and no spin–orbit coupling.", "search": "The learned potential PET-MAD-S 1.6 proposed the structures: it dropped the atom on up to ten spots of each face (or of one, where they're alike) and put it at 16 random places in the sheet, all within 2.5 Å of the defect's middle, and relaxed 6 ways through, of which 2 had their minima relaxed in DFT. The minima and tops given here were then relaxed in rev-vdW-DF2, with every atom free and the cell fixed, the tops by a climbing elastic band. The atom was also dropped into the widest channel in rev-vdW-DF2 itself. The path is the lowest over all those hops, which may be joined through copies by symmetry. Hops that looked far lower than the highest weren't climbed. No path was tried on which the atom stays behind in place of one of the sheet's, so a lower route may exist. The landings and the path were chosen on the coarser k-mesh. In choosing the deepest minimum, two more within 0.15 eV of the lowest were also compared on the finer one.", "lab_check": "The barriers are unchecked, as we found no measured one for a metal's passage through a known opening. Against related measurements, mostly on supported sheets or bulk crystals, r²SCAN+rVV10 missed two of our marks. Taking a top under the free atom's energy plus 0.3 eV as passable, it gave 4 of 5 reported outcomes (3 of them inferred with DFT's help), but not the only one that was blocked, Au at bilayer silica. For K on graphene it gave a binding 46% (0.46 eV) stronger, and a height just over 7% lower, than those on graphite, against marks of 25% and 7%. It met our marks on 6 bond lengths in graphene's holes (1.2% off on average; 4 are EXAFS fits of N-doped carbon powders) and on adatoms' sites and magnetism (5 of 6 right, but not Co's site).", "known_errors": "The search can miss a lower path or minimum. A second one, with other random starts and twice the effort, moved 5 of 58 random cases' barriers by over 0.1 eV: one down by 0.4 eV (53%), and four up by 8 to 14%. Another learned potential led DFT to a barrier over 0.1 eV lower in 2 of 27 (by 4 to 5%), and to such a deeper minimum in 1 of 28 (by 7% of its binding). Cells about twice as large moved 10 barriers by 0.05 eV on average (1.5% of their mean, but 45% of the smallest), and their binding energies by up to 7%, though the cases that depend most on the k-mesh weren't among them. In 4 cases VASP, on the same structures, differed by up to 0.02 eV in the barrier (at most 8%) and up to 0.13 eV in the binding energy (29% of that one).", "definitions": "A minimum counts if the guest has pulled none of the sheet's atoms from its place and lies within 3.3 Å of the defect's axis, or else only where no other was found. A landing is the lowest such one that an atom dropped from that side relaxed into, which can lie within the sheet, or at which the proposed paths stopped at over 2.1 Å from the middle on that side, if the way from there has the same top. A barrier is the path's top over that landing, so it leaves out the energy to get away again afterwards. The binding energy is the free atom's and the empty sheet's, less that of the deepest minimum that counts, which needn't lie on the path. A height is over the sheet's middle plane, as that lies about the atom. The solid metal is bcc Na.", "empty_sheet": {"cell": "S32Ta15", "unstrained_lattice_constant_A": 3.325, "faces_are_alike": true, "widest_straight_channel_radius_to_the_nuclei_A": 1.86, "cell_moment_muB": {"rev-vdW-DF2": 0.0, "r²SCAN+rVV10": 0.96, "RPBE": 0.0}, "work_function_of_the_upper_face_eV": 5.86, "about": "This is the lowest form that was found from starts near the plain cut. One whose atoms have hopped to other sites could be lower.", "largest_move_as_the_opening_relaxed_A": 0.86}, "free_atom_moment_muB": {"rev-vdW-DF2": 1.0, "r²SCAN+rVV10": 1.0, "RPBE": 1.0}, "energies": {"barrier_from_above_eV": {"rev-vdW-DF2": 0.78, "r²SCAN+rVV10": 0.92, "RPBE": 0.82}, "binding_energy_eV": {"rev-vdW-DF2": 3.09, "r²SCAN+rVV10": 3.44, "RPBE": 2.95}, "top_over_the_free_atom_eV": {"rev-vdW-DF2": -2.31, "r²SCAN+rVV10": -2.52, "RPBE": -2.14}, "deepest_minimum_over_the_solid_metal_eV": {"rev-vdW-DF2": -2.07}, "top_over_the_solid_metal_eV": {"rev-vdW-DF2": -1.3}, "deepest_minimum_over_an_adatom_on_the_perfect_sheet_eV": {"rev-vdW-DF2": -0.07, "r²SCAN+rVV10": -0.36, "RPBE": -0.26}, "top_over_an_adatom_on_the_perfect_sheet_eV": {"rev-vdW-DF2": 0.7, "r²SCAN+rVV10": 0.56, "RPBE": 0.56}}, "agreement": {"barrier_from_above": "The 3 functionals span 0.14 eV (18% of rev-vdW-DF2's value), and agree on the sign.", "binding_energy": "The 3 functionals span 0.49 eV (16% of rev-vdW-DF2's value), and agree on the sign.", "top_over_the_free_atom": "The 3 functionals span 0.38 eV (16% of rev-vdW-DF2's value), and agree on the sign."}, "rates": {"about": "log₁₀ of the passages a second of an atom at the upper landing, by Arrhenius's law with an assumed, and not calculated, attempt frequency of 10¹³ per second. It leaves out getting away on the far side, and the atom's leaving by easier ways.", "at_100_C": {"rev-vdW-DF2": 2.5, "r²SCAN+rVV10": 0.6, "RPBE": 1.9, "spread_in_decades": 1.9}, "at_400_C": {"rev-vdW-DF2": 7.2, "r²SCAN+rVV10": 6.1, "RPBE": 6.9, "spread_in_decades": 1.0}}, "landing_from_above": {"height_A": 3.5, "nearest_neighbours_A": {"S": [2.7, 2.7, 2.74]}, "guest_hirshfeld_moment_muB": 0.0, "guest_bader_charge_e": 0.88, "sheet_bonds_opened": ["S–S from 2.13 to 3.37 Å"], "largest_move_of_a_sheet_atom_A": 1.17, "cell_moment_muB": {"rev-vdW-DF2": 0.0, "r²SCAN+rVV10": 0.44, "RPBE": 0.0}, "work_function_of_the_upper_face_eV": 4.95}, "top_of_the_path": {"height_A": -1.55, "nearest_neighbours_A": {"S": [2.49, 2.49, 2.49]}, "guest_hirshfeld_moment_muB": 0.0, "guest_bader_charge_e": 0.81, "sheet_bonds_opened": ["S–S from 2.12 to 3.41 Å", "S–S from 2.13 to 3.39 Å"], "largest_move_of_a_sheet_atom_A": 1.37, "cell_moment_muB": {"rev-vdW-DF2": 0.0, "r²SCAN+rVV10": 1.52, "RPBE": 0.0}, "work_function_of_the_upper_face_eV": 6.06, "energy_of_bending_the_sheet_alone_eV": 1.0}, "path": {"about": "From above to below, in rev-vdW-DF2, without the finer mesh. Energies count from the landing from above, and the images' include the smearing's entropy.", "steps": [{"minimum_eV": 0.0, "height_A": 3.5, "nearest_neighbours_A": {"S": [2.7, 2.7, 2.74]}}, {"hop": "climbed", "top_eV": 0.58, "images_height_A": [3.5, 3.46, 3.43, 3.51, 3.61, 3.62, 3.57, 3.58, 3.57], "images_eV": [0.0, 0.06, 0.58, 0.39, 0.35, 0.21, 0.11, 0.1, 0.09], "images_cell_moment_muB": [0, 0, 0, 0, 0, 0, 0, 0, 0]}, {"minimum_eV": 0.09, "height_A": 3.57, "nearest_neighbours_A": {"S": [2.7, 2.71, 2.81]}}, {"hop": "climbed", "top_eV": 0.7, "images_height_A": [3.57, 3.65, 3.36, 3.21, 3.35, 3.45, 3.49, 3.52, 3.32], "images_eV": [0.09, 0.37, 0.51, 0.7, 0.12, 0.02, 0.43, 0.28, 0.12], "images_cell_moment_muB": [0, 0, 0, 0, 0, 0, 0, 0, 0], "its_dips_relaxed": [{"minimum_eV": 0.01, "height_A": 3.46, "nearest_neighbours_A": {"S": [2.71, 2.71, 2.74]}}]}, {"minimum_eV": 0.13, "height_A": 3.32, "nearest_neighbours_A": {"S": [2.69, 2.7, 2.71]}}, {"hop": "climbed", "top_eV": 0.74, "images_height_A": [3.32, 2.72, 1.55, 0.85, 0.37, 0.0], "images_eV": [0.12, 0.31, 0.75, 0.59, 0.41, 0.35], "images_cell_moment_muB": [0, 0, 0, 0, 0, 0]}, {"minimum_eV": 0.33, "height_A": 0.0, "nearest_neighbours_A": {"S": [2.71, 2.71, 2.71, 2.71, 2.71, 2.71], "Ta": [3.28, 3.28, 3.29, 3.29, 3.31, 3.31]}}, {"hop": "climbed", "top_eV": 0.74, "images_height_A": [0.0, -0.64, -1.55, -2.39, -3.05, -3.32], "images_eV": [0.35, 0.5, 0.75, 0.49, 0.17, 0.14], "images_cell_moment_muB": [0, 0, 0, 0, 0, 0]}, {"minimum_eV": 0.13, "height_A": -3.32, "nearest_neighbours_A": {"S": [2.69, 2.7, 2.71]}}, {"hop": "climbed", "top_eV": 0.72, "images_height_A": [-3.32, -3.29, -3.31, -3.21, -3.27, -3.41, -3.57, -3.58, -3.57], "images_eV": [0.14, 0.45, 0.13, 0.71, 0.6, 0.55, 0.38, 0.11, 0.09], "images_cell_moment_muB": [0, 0, 0, 0, 0, 0, 0, 0, 0], "its_dips_relaxed": [{"minimum_eV": 0.11, "height_A": -3.27, "nearest_neighbours_A": {"S": [2.65, 2.66]}}]}, {"minimum_eV": 0.09, "height_A": -3.57, "nearest_neighbours_A": {"S": [2.7, 2.71, 2.81]}}, {"hop": "a copy of another by symmetry", "top_eV": 0.58, "images_height_A": [-3.57, -3.58, -3.57, -3.62, -3.61, -3.51, -3.43, -3.46, -3.5], "images_eV": [0.09, 0.1, 0.11, 0.21, 0.35, 0.39, 0.58, 0.06, 0.0], "images_cell_moment_muB": [0, 0, 0, 0, 0, 0, 0, 0, 0]}, {"minimum_eV": 0.0, "height_A": -3.5, "nearest_neighbours_A": {"S": [2.7, 2.7, 2.74]}}], "crosses_this_far_from_the_axis_A": 0.0, "higher_paths_tops_eV": [1.19]}, "structures": {"about": "Cartesian positions in Å, from rev-vdW-DF2, of the guest and of 24 of the sheet's atoms about its way.", "cell": [[13.302, 0.0, 0.0], [-6.651, 11.52, 0.0], [0.0, 0.0, 17.0]], "empty": ["S 1.64 -0.95 1.35", "S 1.39 -0.86 -0.76", "Ta -1.85 3.03 -0.14", "S -0.05 1.65 0.78", "S 0.00 1.89 -1.33", "S -1.63 4.79 1.53", "Ta 1.71 -3.12 0.14", "S 3.33 -3.81 -1.53", "Ta 3.54 0.04 0.10", "S 4.96 -0.98 -1.55", "Ta 1.81 3.04 -0.10", "S 3.31 1.97 1.58", "S 3.36 1.88 -1.58", "S 1.63 4.79 1.55", "S -4.95 -0.94 1.52", "S -3.30 -3.82 -1.52", "Ta -3.27 -0.07 -0.10", "S -1.78 -1.04 1.64", "S -1.80 -1.02 -1.65", "S -3.28 1.90 1.48", "S -3.36 1.91 -1.67", "Ta -1.69 -2.81 0.10", "S -0.03 -3.86 1.66", "S 0.01 -3.79 -1.48"], "landing_from_above": ["Na -1.62 0.94 3.55", "S 1.23 -0.71 0.54", "S 1.68 -0.97 -1.51", "Ta -1.49 2.87 0.08", "S 0.04 2.18 1.82", "S 0.02 1.99 -1.54", "S -1.70 4.86 1.58", "Ta 1.68 -3.06 -0.15", "S 3.39 -3.89 -1.65", "Ta 3.49 0.08 -0.15", "S 5.07 -0.99 -1.65", "Ta 1.57 2.90 0.04", "S 3.30 1.86 1.54", "S 3.31 1.98 -1.60", "S 1.71 4.82 1.61", "S -5.05 -0.96 1.58", "S -3.31 -3.87 -1.54", "Ta -3.23 -0.15 0.08", "S -1.87 -1.12 1.82", "S -1.72 -1.02 -1.55", "S -3.29 1.90 1.59", "S -3.26 1.88 -1.42", "Ta -1.73 -2.82 0.04", "S 0.04 -3.78 1.53", "S -0.06 -3.86 -1.60"], "top_of_the_path": ["Na -0.03 0.02 -1.67", "S 1.69 -0.97 1.52", "S 2.12 -1.23 -1.85", "Ta -1.54 2.90 -0.04", "S 0.01 1.89 1.44", "S -0.01 2.50 -1.89", "S -1.69 4.78 1.60", "Ta 1.74 -2.79 -0.01", "S 3.38 -3.90 -1.51", "Ta 3.29 -0.12 -0.01", "S 5.07 -0.97 -1.51", "Ta 1.57 2.92 -0.04", "S 3.27 1.89 1.51", "S 3.30 1.90 -1.55", "S 1.69 4.78 1.61", "S -4.98 -0.92 1.60", "S -3.38 -3.92 -1.52", "Ta -3.28 -0.12 -0.03", "S -1.64 -0.96 1.45", "S -2.16 -1.24 -1.89", "S -3.28 1.89 1.49", "S -3.31 1.91 -1.54", "Ta -1.74 -2.82 -0.03", "S 0.00 -3.78 1.52", "S 0.00 -3.80 -1.54"]}, "run_times": ["relaxation with rev-vdW-DF2 in our DFT code (3 atoms): 9 s on 8 vCPUs (AMD EPYC).", "starting structures, relaxed by the learned potential PET-MAD-S 1.6 (47 atoms): 48 s on 4 vCPUs (AMD EPYC).", "rev-vdW-DF2 relaxations in our DFT code, with searches for lower electronic states, 36 runs (47 to 48 atoms): 83 to 239 s each on 16 vCPUs (AMD EPYC, Intel Xeon).", "a search for resting places and paths, by the learned potential PET-MAD-S 1.6 (48 atoms): 516 s on 8 vCPUs (AMD EPYC).", "rev-vdW-DF2 climbing elastic band in our DFT code, with a search for lower electronic states at its top, 9 runs (48 atoms): 271 to 529 s each on 16 vCPUs (AMD EPYC, Intel Xeon).", "single points in our DFT code, with searches for lower electronic states, by rev-vdW-DF2, r²SCAN+rVV10, RPBE, 6 runs (1 to 48 atoms): 36 to 1,157 s each on 16 vCPUs (AMD EPYC, AMD EPYC 9755, Intel Xeon 6975P-C).", "single points in our DFT code, with searches for lower electronic states, by rev-vdW-DF2 (47 atoms): 197 s on 16 vCPUs (AMD EPYC).", "rev-vdW-DF2 relaxation of the solid metal in our DFT code (1 atoms): 11 s on 8 vCPUs (AMD EPYC)."]}